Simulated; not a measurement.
{"formula": "Cs2AgCuBr4", "space_group": "Fddd", "property": "effective masses", "method": {"name": "r²SCAN+rVV10 without spin–orbit coupling or phonons, as the bare bands' conductivity masses, averaged over each edge's carriers at 300 K", "program": "The DFT code and BoltzTraP2 26.3.1", "known_error": "We have no test on bands as narrow as its holes', whose masses depend strongly on the functional, and whose real carriers often hop as small polarons, while in our tests the electrons' masses of 12 semiconductors were 8% off HSE06's."}, "notes": ["A carrier's mass is the harmonic mean over directions.", "The distance to the next band is the least at one k-point, among the states within 0.1 eV of the edge.", "A density-of-states mass gives the effective density of states at 300 K, and can lie under the conductivity mass where a band isn't parabolic.", "Values are capped at 50 mₑ. A heavier mass is only rough, and the interpolation's noise can make it far too light.", "Coordinates of k are in the reciprocal axes of the conventional cell.", "The remaining notes are on the crystal's structure and ground state.", "r²SCAN binds monovalent Cu in halides too weakly against divalent Cu and the metal, by 0.3 to 0.5 eV for each Cu atom in our tests against measurement. So it makes the real CuCl, CuBr and CuI unstable, and halides with less Cu too stable.", "r²SCAN+rVV10 puts Cu's and Ag's filled d levels too high, so such a compound's gap is typically 1 to 2 eV too narrow, and can close."], "caution": "Some of these results are doubtful; see the notes after them.", "values": {"electron_mass_mₑ": 0.36, "electron_masses_by_direction_mₑ": {"along b": 0.36, "along a": 0.36, "along c": 0.37}, "electron_density_of_states_mass_mₑ": 0.36, "effective_density_of_conduction_states_at_300_K_per_cm3": 5.3e+18, "conduction_bottom_at": "Γ", "distance_to_the_next_conduction_band_eV": 0.84, "hole_mass_mₑ": 19, "hole_masses_by_direction_mₑ": {"along a": 8.6, "along b": 31, "along c": "over 50"}, "hole_density_of_states_mass_mₑ": 16, "effective_density_of_valence_states_at_300_K_per_cm3": 1.6e+21, "valence_top_at": "near k = (0.6, 0, 0)", "distance_to_the_next_valence_band_eV": 0.0}, "structure": {"origin_choice": 2, "cell": {"a": 5.839, "b": 14.502, "c": 25.63}, "sites": [["Cs", "16g", 0.125, 0.125, 0.3026], ["Ag", "8a", 0.125, 0.125, 0.125], ["Cu", "8b", 0.125, 0.125, 0.625], ["Br", "32h", 0.1028, 0.2685, 0.8178]], "relaxed_in": "r²SCAN+rVV10", "starting_structure": "a calculated one from the Alexandria database"}, "ground_state": {"method": "r²SCAN+rVV10", "program": "dft", "energy_above_hull_meV_per_atom": 35, "magnetic_order": "none"}, "notes_on_the_results": {"notes": ["Holes, whose edge lies at a point near k = (0.6, 0, 0): 8.57 mₑ along a, 30.8 along b and 130 along c, with a harmonic mean of 19.1. Their density-of-states mass, with all bands and valleys, is 16.1 mₑ. At the edge's own wavevector, the next band lies 0.02 eV lower. Among the states within 0.1 eV of the edge, that vertical distance falls to zero.", "HSE06 puts the valence top at Γ, so the holes' masses may differ from these."]}, "run_times": {"this_property": ["r²SCAN+rVV10 single point with band energies, 5 runs (16 atoms, 20 k-points): from 17 s (bands at 59 k-points) to 65 s (bands at 320 k-points) on 16 vCPUs (Intel Xeon), summing to 3.2 min.", "r²SCAN+rVV10 single point with band energies (16 atoms, 20 k-points, bands at 1 k-point): 11 s on 4 vCPUs (Intel Xeon).", "BoltzTraP2, band interpolation and Boltzmann transport (16 atoms, 11 bands, 138 irreducible k-points): 5 s on 4 vCPUs (AMD EPYC).", "Together these used 53 vCPU-minutes."]}}